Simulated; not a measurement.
{"formula": "Zn2Sn2Sb3P", "space_group": "C2", "property": "surface energy and band edges", "of": {"face": "(1 0 0)", "termination": "half a plane of Sb, with ZnSn at 1.62 Å beneath it as cut"}, "method": {"name": "r²SCAN+rVV10 on a slab, with HSE06 for the band edges that are marked so", "program": "dft", "known_error": "In our tests on ten faces, ionisation energies were on average 0.4 eV off in HSE06 and 0.8 in r²SCAN, and up to 1.1 and 1.7 too low (MgO), and seven faces' affinities 0.3 and 0.4 eV off on average, and up to 0.9 and 1.2; the surface energy is untested."}, "notes": ["The cut leaves half of one plane on each side, and a face that ends in a whole plane can have very different values.", "The slab is bare and stoichiometric. A learned potential (PET-OMat) chose its cut and starting positions, from which r²SCAN+rVV10 relaxed it, with its middle held. A reconstruction may have been missed.", "The remaining notes are on the crystal's structure and ground state.", "The ground state's two gaps alone don't show whether spin–orbit coupling has inverted the bands.", "With spin–orbit coupling a gap in r²SCAN+rVV10 is usually too narrow, unless the bands are inverted, so it needn't be nearer the real one than the gap without."], "caution": "Some of these results are doubtful; see the notes after them.", "structure": {"cell": {"a": 13.663, "b": 6.126, "c": 6.108, "beta": 116.38}, "sites": [["Zn", "4c", 0.1148, 0, 0.8399], ["Sn", "4c", 0.1212, 0.4611, 0.3856], ["Sb", "2a", 0, 0.7525, 0], ["Sb", "4c", 0.2494, 0.7282, 0.7824], ["P", "2b", 0, 0.2131, 0.5]], "relaxed_in": "r²SCAN+rVV10", "starting_structure": "a calculated one from the Open Quantum Materials Database", "slab": {"atoms": 64, "thickness_A": 24.5, "surface_cell": {"a": 6.13, "b": 12.22, "gamma": 90.0}}}, "values": {"surface_energy_J_per_m2": 0.7, "ionisation_energy_eV": 4.7, "electron_affinity_eV": 4.38, "ionisation_energy_hse06_eV": 4.83, "electron_affinity_hse06_eV": 4.2, "gap_at_face_eV": 0.31, "tensile_surface_stress_averaged_over_directions_N_per_m": 0.9, "outer_atoms_move_out_from_slab_middle_A": {"Sb": 0.11}}, "ground_state": {"method": "r²SCAN+rVV10", "program": "dft", "energy_above_hull_meV_per_atom": 21, "magnetic_order": "none"}, "notes_on_the_results": {"notes": ["Relaxing forms new Sb–Sb bonds of 2.90 Å.", "It moves Sn atoms by up to 1.1 Å, so the values are of a face that has rearranged, and may no longer end as it was cut.", "The cut breaks 5.3 Sn–Sb (2.80 Å) and 5.3 Zn–Sb (2.62 to 2.63 Å) bonds per nm², for the two new faces together.", "The values leave out spin–orbit coupling, which takes the crystal's gap from 0.31 to 0.18 eV, and can move both band edges. If it inverts the bands, the real face may have states that cross the gap.", "The remaining notes are on the crystal's structure and ground state.", "In r²SCAN+rVV10, a gap as narrow as this crystal's is often half the real one, or less."]}, "run_times": {"this_property": ["The learned potential PET-OMat, first guess at the structure, which DFT may not use (8 atoms): 12 s on 4 vCPUs (Intel Xeon).", "The learned potential PET-OMat, screening and relaxations of candidate slabs, 4 runs (at most 128 atoms): from 47 s (1 face) to 3.1 min (15 faces) on 16 vCPUs, summing to 5.6 min.", "r²SCAN+rVV10 single point, 31 runs: from 19 s (16 atoms, 105 k-points) to 6.6 min (64 atoms, 40 k-points, cell with vacuum) on 16 vCPUs (AMD EPYC), summing to 53 min.", "r²SCAN+rVV10 single point, 2 runs (8 atoms, 140 k-points): 41 to 42 s each on 4 vCPUs (AMD EPYC).", "r²SCAN+rVV10 relaxation in a fixed cell, 12 runs (cell with vacuum): from 42 s (24 atoms, 12 k-points, 6 steps) to 4.8 min (64 atoms, 18 k-points, 7 steps) on 16 vCPUs (AMD EPYC), summing to 26 min.", "HSE06 single point with band energies (8 atoms, 75 k-points, bands at 2 k-points): 33 s on 16 vCPUs (AMD EPYC).", "r²SCAN+rVV10 single point with band energies (8 atoms, 75 k-points, bands at 1 k-point): 17 s on 4 vCPUs (AMD EPYC).", "r²SCAN+rVV10 single point with band energies, 3 runs (64 atoms, cell with vacuum): from 2.5 min (15 k-points, bands at 14 k-points) to 3.5 min (12 k-points, bands at 17 k-points) on 16 vCPUs (AMD EPYC), summing to 9.2 min.", "HSE06 single point, 2 runs (cell with vacuum): 15 min (24 atoms, 12 k-points) and 74 min (48 atoms, 6 k-points) on 16 vCPUs (AMD EPYC).", "HSE06 single point, 3 runs (48 atoms, cell with vacuum): from 39 min (6 k-points) to 62 min (8 k-points) on 32 vCPUs (AMD EPYC), summing to 2.6 h.", "Together these used 131 vCPU-hours.", "These runs were for 6 cuts of its faces together."]}}